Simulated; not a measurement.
{"material": "amorphous Nb₄₅Hf₄₄Ta₁₁ oxide", "nominal_atomic_percent": {"Hf": 13.41, "Nb": 13.72, "O": 69.51, "Ta": 3.35}, "how_its_cells_were_made": "The learned potential PET-MAD-S 1.6 cooled 6 melts of about 100 atoms (starting temperature 3900 to 4500 K) at 86 to 98 K/ps, with its pressure corrected to DFT's, to 45% of their starting temperature, and then to 300 K in a few ps. VASP, in r²SCAN+rVV10 without spin, then relaxed each glass's atoms and volume at 0 K. Springs kept the hot anions from pairing. So fast a quench leaves more disorder than a real glass has, and the composition may really crystallise or unmix.", "cell": "Number 6 of 6. One cell's values scatter about the glass's.", "atoms_in_the_cell": {"Hf": 14, "Nb": 13, "O": 68, "Ta": 3}, "structure": {"method": "A learned potential's quench, last relaxed in r²SCAN+rVV10 by our DFT code.", "cubic_cell_side_angstrom": 10.839, "positions_angstrom": {"Hf": [[9.63, 4.18, 8.15], [2.95, 8.63, 6.39], [9.41, 1.43, 5.53], [3.47, 5.27, 4.42], [5.3, 7.25, 8.04], [1.17, 3.32, 5.73], [1.22, 2.35, 10.43], [4.68, 1.79, 1.4], [8.62, 8.15, 1.43], [2.4, 5.32, 8.32], [3.4, 8.18, 3.2], [6.71, 3.29, 4.36], [8.89, 7.66, 8.51], [0.6, 6.32, 2.93]], "Nb": [[4.72, 3.4, 6.98], [5.22, 9.15, 0.3], [0.17, 5.58, 10.61], [7.42, 0.43, 0.58], [6.11, 4.42, 9.82], [4.03, 0.87, 4.47], [7.32, 1.74, 8.18], [3.93, 0.77, 8.66], [0.6, 10.58, 7.81], [6.5, 9.92, 6.46], [9.48, 5.71, 5.2], [6.74, 6.98, 4.74], [6.16, 5.93, 1.78]], "O": [[4.51, 4.89, 8.43], [1.5, 4.78, 4.39], [6.67, 10.06, 10.21], [6.66, 2.13, 0.91], [10.4, 6.81, 1.14], [4.5, 6.0, 0.75], [5.72, 10.76, 1.55], [0.79, 10.6, 3.4], [8.83, 8.23, 10.33], [7.94, 0.34, 6.79], [2.19, 4.49, 10.17], [7.16, 8.4, 7.71], [7.64, 3.69, 8.93], [6.32, 4.4, 2.76], [3.71, 3.97, 2.82], [8.16, 1.15, 9.71], [4.61, 8.39, 9.59], [7.59, 5.08, 4.99], [1.06, 6.57, 9.32], [5.81, 0.34, 8.03], [0.1, 2.2, 4.18], [0.37, 1.56, 1.27], [8.52, 10.16, 1.6], [9.64, 10.34, 5.04], [9.4, 5.76, 9.65], [3.93, 1.74, 6.64], [1.44, 8.25, 3.18], [9.36, 5.99, 7.28], [4.82, 9.05, 6.97], [10.14, 9.25, 8.05], [0.61, 0.66, 9.41], [3.24, 0.7, 2.66], [6.53, 2.87, 6.49], [7.15, 5.05, 0.43], [3.05, 7.17, 5.06], [6.58, 6.14, 9.09], [2.61, 10.3, 7.97], [2.78, 2.17, 8.94], [9.82, 5.24, 3.45], [5.05, 6.72, 3.46], [6.5, 8.86, 4.87], [10.02, 3.91, 5.89], [2.5, 2.06, 4.61], [0.85, 4.17, 7.68], [0.1, 7.03, 4.98], [3.18, 7.1, 7.71], [1.08, 4.81, 1.46], [5.47, 2.59, 8.76], [10.57, 3.63, 10.01], [7.56, 6.84, 2.82], [0.45, 1.24, 6.67], [8.46, 7.4, 5.38], [1.1, 9.32, 6.1], [8.14, 2.01, 4.21], [9.77, 8.28, 3.08], [3.51, 9.78, 4.61], [6.48, 7.9, 0.97], [2.71, 6.24, 2.56], [2.97, 4.38, 6.44], [5.27, 1.93, 3.44], [4.16, 0.47, 10.47], [5.63, 0.35, 5.37], [9.03, 2.34, 7.43], [2.64, 2.58, 1.08], [4.71, 3.62, 0.23], [3.74, 8.95, 1.45], [4.95, 4.06, 5.16], [5.61, 6.51, 6.16]], "Ta": [[3.12, 4.65, 1.2], [10.82, 9.06, 4.39], [1.3, 1.41, 2.88]]}}, "density": {"method": "The volume that VASP's r²SCAN+rVV10 gave after the learned potential's quench.", "known_error": "It was 4% from the measured density (root mean square) in 45 oxide glasses and dense films.", "g_per_cm3": 6.96}, "thermal_conductivity": {"method": "Calculated by the harmonic theory of Allen and Feldman, in r²SCAN+rVV10 without spin, by our plane-wave PAW DFT code. That relaxed the cell's atoms again at its volume, to 0.003 eV/Å, and found its force constants by perturbation theory, at 500 eV and Γ. They were interpolated to 4×4×4 wavevectors, with the long-ranged forces of the Born charges. A mode's diffusivity sums its couplings to the others by the heat flux, and we gave that sum's delta function a Gaussian's standard deviation of 1.2 meV, which is four spacings of the lower half of the modes. The modes have Bose–Einstein statistics, and the structure is frozen at every temperature. Anharmonicity, the long free paths of sound waves, any electrons' heat and a film's interfaces are left out.", "known_error": "It usually reads low, and it failed its check on films. For about 55 bulk oxide glasses at room temperature, it gave a median 0.8 of the measured value, and 0.65 to 1.1 for eight in ten. About a quarter of those were measured as diffusivities, which we multiplied by our own heat capacities. For 19 oxide and nitride films the median was 0.8 too, but that range was 0.5 to 1.6, and it predicted the changes between one laboratory's films no better than assuming none. In–Zn and In–Ga–Zn oxides read 0.45 to 0.75, and no oxide of Hf or Zr could be checked. Other temperatures are nearly unchecked, and the cold values can be much lower still, as Si₃N₄'s was at 100 K.", "at_300_k_w_per_m_k": 0.737, "along_x_y_and_z_at_300_k_w_per_m_k": [0.674, 0.768, 0.77], "by_temperature_w_per_m_k": {"100 K": 0.361, "150 K": 0.497, "200 K": 0.601, "250 K": 0.679, "300 K": 0.737, "400 K": 0.813, "500 K": 0.856, "600 K": 0.883}}, "dielectric_response": {"method": "Perturbation theory in r²SCAN+rVV10 by our DFT code, on a shifted 2×2×2 mesh, with the ions' part from the harmonic modes at Γ. One soft mode can dominate that part in a cell.", "known_error": "These weren't themselves checked against measurements. In 356 oxide cells both constants were a median 2% above those of a method in VASP, whose static constant erred by about 25% against measured oxides. That one was 1.6 to 1.8 times too high for five of nine films with much La or Zr, and only 0.4 to 0.6 of the four highest measured constants, those of Nb₂O₅, SrTa₂O₆, LaLuO₃ and a bismuth borate.", "electronic_dielectric_constant": 4.58, "static_dielectric_constant": 22.0, "mean_born_charges_e": {"Hf": 5.34, "Nb": 5.82, "O": -2.48, "Ta": 6.12}}, "run_times": ["r²SCAN+rVV10 relaxation, perturbation theory with a field and Allen–Feldman sums in our DFT code (98 atoms): 737 s on 16 vCPUs (AMD EPYC)."]}